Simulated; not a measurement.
{"property": "XPS core-level shifts at a defect", "host": "rutile TiO₂", "formula": "TiO2", "space_group": "P4_2/mnm", "defect": "Ga on a site of Ti", "symbol": "Ga_Ti(-1)", "charge": -1, "series": ["Core-level shifts of the host's atoms around a guest on a site of Ti in rutile TiO₂"], "method": "Every value is calculated by DFT, and not measured, in the plane-wave PAW program VASP 6.6.1. The cell has 144 sites, on a lattice from r²SCAN in our DFT code, with one mean-value k-point, a cutoff of 410 eV, a finer grid for the density than usual and the PAW files Ga_d_GW, O and Ti_sv. The start is the lowest state of this charge in an earlier search of many sites, shapes and spins, in r²SCAN and HSE06. Its relaxation is in the meta-GGA r²SCAN, as a closed shell. That state's bonds, charges and core levels are used to choose at most three atoms, within 5.5 Å of the defect. On that structure, r²SCAN, the screened hybrid HSE06 and the GGA PBEsol give each one's binding energy as the difference of two total energies (ΔSCF), without and with a whole core hole. Its electron leaves the cell, the valence electrons relax, and the atoms and the other core electrons are held. The hole has no spin, and there is no spin–orbit coupling. Such an energy holds a constant of the PAW file, so only its shift is given, from a reference in the same supercell. Our own code aligns each cell with the perfect one by its far atoms' core levels, and takes out the potential of a charged defect's images, as Kumagai and Oba's point charges (Phys. Rev. B 89, 195205) in the crystal's calculated static permittivity. Bader charges are from critic2, with the smooth valence density summed in the whole density's basins, so they can differ from all-electron ones. The warm-ups start from neutral atoms' density, which in a charged cell draws a harmless warning from VASP's mixer (BRMIX).", "definitions": "A positive shift is to a higher binding energy. It's that between two peaks of one sample, with one Fermi level, in the limit of few defects. A defect that moves the Fermi level also moves all the peaks together, which isn't counted. A charged defect's own potential is counted, with no screening by free carriers or by a nearby defect of the other sign. The initial-state part is from the Kohn–Sham core level in the ground state, and the screening part is the rest, which is negative where the electrons screen the hole better than at the reference. The final state is the one that an SCF with a closed shell reached, and there are no satellites, widths or intensities. Few atoms lie beside a dilute defect, so a shift doesn't show that its peak could be seen. A small v is a vacancy.", "lab_check": "This method missed its lab check, whose mark was a mean miss of 25%. On 36 shifts of a host's atom with one or two known bonds changed, r²SCAN's mean miss was 0.63 eV, or 56% of the measured shifts' mean size (59% in HSE06 and 52% in PBEsol). Of the 34 that were measured at 0.3 eV or more, it gave 33 the right sign and 1 almost no shift, but it gave the smaller shift of Si–H in silicon the wrong sign. All are lines of O, C, Si, Ge or As, so no metal's line was checked, and none was measured at a lone defect in a bulk crystal. They are of the same bond at a surface, at an interface or in a film, where its strain, screening and charge differ. Our shift was too large in 13 of the 14 where our defect was charged (mostly O–H), and too small in 15 of the 22 where it was neutral. On 6 shifts between two forms of a guest, mostly in heavily doped or implanted samples, r²SCAN's mean miss was 2.55 eV (89%), with every sign right. Most of that miss is from two shifts in SiO₂ between forms of opposite charge, which it made about 2.5 times too large.", "known_error": "In our tests in r²SCAN, a cell about twice as large moved 35 shifts at 16 charged defects by a mean 0.02 eV (1.5% of their mean size) and at most 0.08, and 12 shifts at 6 neutral ones by a mean 0.04 eV (6%) and at most 0.15, at a deep defect in silicon. A cutoff of 600 eV with harder PAW files for the light elements moved 20 shifts by a mean 0.01 eV (0.7%). Like atoms' core levels in the perfect cells differ by up to 0.04 eV, and mostly by under 0.01, so a shift of under 0.1 eV means little. Searching 61 defects again, with three times the random moves, found a lower state at 7 of their 183 stable charges (4%).", "notes": ["Ga's own line isn't given, as this defect is the reference for Ga's other forms in this crystal."], "lines": [{"line": "O 1s", "atom": "O3", "which": "the O whose bonds the defect changes most, or one of several such, which is on or near a site of its own, 2.0 Å from the nearest part of the defect", "neighbours_in_r²SCAN": "2 Ti at 1.90 to 1.94 Å and 1 Ga at 1.97 Å", "Bader_charge_in_r²SCAN_e": -1.19, "against": "the line of O in the perfect crystal", "shift_eV": {"r²SCAN": -0.04, "HSE06": -0.08, "PBEsol": -0.02}, "agreement_between_methods": "The three methods agree that it's within 0.1 eV of zero. They span 0.06 eV.", "parts_in_r²SCAN_eV": {"initial_state": -0.14, "screening": 0.1}, "alignment_and_images_included_in_r²SCAN_eV": -0.02, "reference_sites_in_r²SCAN": [{"neighbours": "3 Ti at 1.95 to 1.98 Å", "Bader_charge_e": -1.17}]}, {"line": "Ti 2p", "atom": "Ti14", "which": "of the Ti at and around the defect, the one with the largest initial-state shift, which is on or near a site of its own, 3.5 Å from the nearest part of the defect", "neighbours_in_r²SCAN": "6 O at 1.90 to 2.05 Å", "Bader_charge_in_r²SCAN_e": 2.34, "against": "the line of Ti in the perfect crystal", "shift_eV": {"r²SCAN": -0.05, "HSE06": -0.08, "PBEsol": -0.04}, "agreement_between_methods": "The three methods agree that it's within 0.1 eV of zero. They span 0.04 eV.", "parts_in_r²SCAN_eV": {"initial_state": -0.09, "screening": 0.04}, "alignment_and_images_included_in_r²SCAN_eV": -0.02, "reference_sites_in_r²SCAN": [{"neighbours": "6 O at 1.95 to 1.98 Å", "Bader_charge_e": 2.35}]}], "structure_in_r²SCAN": {"shape": "One Ga lies on a 6-fold site of Ti, with 6 O at 1.97 to 1.99 Å.", "largest_force_eV_per_Å": 0.02, "triplet_above_the_closed_shell_at_this_structure_and_k_point_eV": 2.37, "nearest_and_most_shifted_atoms": {"columns": "atom, x, y and z (Å from the defect's middle), Bader charge (e), and initial-state shift (eV; O 1s and Ti 2p) from its own site in the perfect crystal, or for one of the defect's own atoms from its reference", "rows": ["Ga1 0.000 0.000 0.000 +2.02 –", "O2 -0.908 0.909 1.498 -1.19 -0.14", "O3 0.906 -0.910 -1.497 -1.19 -0.14", "O4 0.909 -0.910 1.498 -1.19 -0.14", "O5 -0.910 0.909 -1.497 -1.19 -0.14", "O6 1.404 1.405 -0.001 -1.17 -0.01", "O7 -1.404 -1.406 0.001 -1.17 -0.01", "Ti8 0.000 0.008 -2.952 +2.35 -0.03", "Ti9 -0.004 -0.007 2.953 +2.35 -0.03", "O10 3.191 -1.397 0.000 -1.18 -0.02", "O11 -3.193 1.395 0.000 -1.18 -0.02", "O12 -1.394 3.195 0.000 -1.18 -0.02", "O13 1.392 -3.197 0.001 -1.18 -0.02", "Ti14 2.241 -2.261 -1.469 +2.34 -0.09", "Ti15 -2.246 2.258 1.470 +2.34 -0.09", "Ti16 2.250 -2.258 1.471 +2.34 -0.09", "Ti17 -2.254 2.258 -1.469 +2.34 -0.09"]}, "primitive_cell_Å": ["0.0000 0.0000 2.9532", "4.5962 0.0000 0.0000", "0.0000 4.5962 0.0000"], "supercell_matrix": [[3, 0, 2], [-3, 2, 0], [-3, 0, 2]], "nearest_image_Å": 12.8}, "run_times": ["r²SCAN relaxation in VASP, with core levels and a triplet's single point (144 atoms): 1,053 s on 16 vCPUs (Intel Xeon).", "r²SCAN relaxation of the perfect cell in VASP, with core levels (144 atoms): 301 s on 16 vCPUs (AMD EPYC).", "r²SCAN single point in VASP, and its Bader charges in critic2, 2 runs (144 atoms): 482 to 515 s each on 16 vCPUs (AMD EPYC, Intel Xeon).", "r²SCAN single points without a core hole and with each, in VASP, from a semilocal warm-up, 3 runs (144 atoms): 491 to 973 s each on 16 vCPUs (AMD EPYC, Intel Xeon).", "HSE06 single point without a core hole, in VASP, from a semilocal warm-up, 2 runs (144 atoms): 1,464 to 2,952 s each on 16 vCPUs (AMD EPYC).", "HSE06 single point with a core hole, in VASP, from a semilocal warm-up, 4 runs (144 atoms): 1,479 to 5,541 s each on 16 vCPUs (AMD EPYC).", "PBEsol single points without a core hole and with each, in VASP, from a semilocal warm-up, 3 runs (144 atoms): 307 to 835 s each on 16 vCPUs (AMD EPYC).", "PBEsol single point without a core hole, in VASP, from a semilocal warm-up (144 atoms): 177 s on 16 vCPUs (Intel Xeon)."]}